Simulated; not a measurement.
{"formula": "Li2SO4·H2O", "space_group": "P2_1", "property": "the electronic and static permittivities, Born charges and optical vibrations at Γ", "method": {"name": "a repeat of the dielectric response, starting from the crystal as relaxed in r²SCAN", "program": "VASP 6.6.1", "run_in": "r²SCAN", "the_first_calculation_was_run_in": "r²SCAN", "as_run": ["VASP calculated the response to a field from finite fields, and the vibrations at Γ from displacements in r²SCAN, for the crystal as our DFT code relaxed it."], "by_quantity": ["birefringence: r²SCAN, of the electrons alone, at long wavelengths; in size", "refractive index: r²SCAN, of the electrons alone, at long wavelengths"], "the_first_calculation_in_general": "Perturbation theory gives the electronic permittivity and, except in most magnets, the Born charges. Where it can't take the ground state's functional, another stands in. Harmonic vibrations give the ions' part. Against measurements, r²SCAN's electronic permittivity was typically 5% off (HSE06's 2%), at worst 31% high or 66% low, and the top frequency 3%. Across 120 crystals, r²SCAN's static permittivity was typically 4% off below 20, and 21% above. Our DFT code gives the electrons' response and force constants. A repeat uses VASP. Our own scripts take slopes where runs give only forces or Berry phases, impose symmetry and sum rules, find the modes, and apply Gonze and Lee's formulas.", "caveats": ["VASP's response to a field is on a fixed k-mesh, and unlike our DFT code's has no test of its own error."]}, "notes": ["VASP calculated the response to a field from finite fields, and the vibrations at Γ from displacements in r²SCAN, for the crystal as our DFT code relaxed it.", "VASP's response to a field is on a fixed k-mesh, and unlike our DFT code's has no test of its own error. We set its finite fields up to 2.5 times as strong as those from which VASP warns of tunnelling."], "values": {"electronic_permittivity": 2.19, "static_permittivity": 5.2, "refractive_index": 1.48, "birefringence": 0.031, "lowest_optical_vibration_at_Γ_in_cm⁻¹": 78, "highest_vibration_at_Γ_without_the_longitudinal_shift_in_cm⁻¹": 3619, "highest_vibration_at_Γ_with_the_longitudinal_shift_in_cm⁻¹": 3636}, "structure": {"cell": {"a": 5.457, "b": 4.822, "c": 8.134, "beta": 107.04}, "sites": [["Li", "2a", 0.0593, 0, 0.3953], ["Li", "2a", 0.1958, 0.51, 0.0067], ["H", "2a", 0.4714, 0.8897, 0.3152], ["H", "2a", 0.4926, 0.633, 0.5489], ["S", "2a", 0.2088, 0.0125, 0.7918], ["O", "2a", 0.0649, 0.1243, 0.6209], ["O", "2a", 0.1025, 0.1336, 0.9241], ["O", "2a", 0.1759, 0.707, 0.7899], ["O", "2a", 0.4136, 0.9631, 0.4088], ["O", "2a", 0.481, 0.0868, 0.8289]], "relaxed_in": "r²SCAN", "starting_structure": "a measured one from the Crystallography Open Database"}, "notes_on_the_results": {"notes": ["Electronic permittivity ε∞, with the ions held: 2.24 along b, and from 2.14 to 2.19 in the plane of a and c, with a mean of 2.19. Well below the gap and above the vibrations, the mean gives a refractive index of 1.480, and the birefringence is 0.031.", "Born charges in e, as means over directions, with their range over an element's sites: Li +1.03 to +1.08, H +0.53 to +0.54, S +3.38, O −1.40 to −0.99.", "Static permittivity, with the ions free and the cell held: 6.96 along b, and from 4.05 to 4.51 in the plane of a and c, with a mean of 5.18. Of the 2.98 that the ions add to the mean, 0.41 comes from the vibration at 78 cm⁻¹ (kinetic energy 82% O), 0.30 from that at 397 cm⁻¹ (45% Li, 30% O and 24% H) and 0.28 from that at 378 cm⁻¹ (68% Li and 31% O). The polar vibrations' mean frequency, weighted by what each adds and taken over inverse squares, is 167 cm⁻¹.", "Optical vibrations at Γ, without the longitudinal shift, run from 78 to 3619 cm⁻¹, and number 57. The lowest one's kinetic energy is 82% O, and the highest one's 93% H. With the field that a long polar wave brings, the highest frequency in any direction is 3636 cm⁻¹."]}, "run_times": {"this_calculation": ["VASP, r²SCAN finite-field permittivity and Born charges with their ground state (20 atoms, 48 k-points): 25 min on 16 vCPUs (AMD EPYC).", "VASP, r²SCAN forces in one displaced cell for Γ phonons, 60 runs (20 atoms, 48 k-points): 65 s to 4.4 min each on 16 vCPUs, summing to 1.9 h.", "Together these used 37 vCPU-hours."]}}